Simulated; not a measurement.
{"formula": "InTaCl6", "space_group": "R-3m", "property": "Bader charges", "method": {"name": "r²SCAN+rVV10, with Bader's analysis of the density", "program": "our DFT code", "known_error": "In our tests on over 100 crystals, our DFT code's and VASP's mean charges of an element differed by 0.01 e in the median, and by about 0.3 e at most, in perchlorates, where our DFT code's match a calculation with all the electrons."}, "notes": ["A Bader charge is not an oxidation state: in a salt it's usually smaller, and in an alloy it also counts how the atoms share the space.", "Our own script averages the atoms' charges, and gives any maximum of the density on a bond between two like atoms of a non-metal or metalloid to those atoms.", "The values leave out spin–orbit coupling.", "The remaining notes are on the crystal's structure and ground state.", "The gap of a halide in r²SCAN+rVV10 is typically 25 to 35% too narrow, by our tests."], "caution": "The crystal's structure or ground state is in some doubt; see the notes after the results.", "structure": {"cell": {"a": 9.416, "c": 8.436}, "sites": [["In", "3a", 0, 0, 0], ["Ta", "3b", 0, 0, 0.5], ["Cl", "18h", 0.1171, 0.8829, 0.6629]], "relaxed_in": "r²SCAN+rVV10", "starting_structure": "a calculated one from the Alexandria database"}, "values": {"mean_charges_e": {"In": 0.89, "Ta": 2.61, "Cl": -0.58}, "mean_basin_volumes_Å3": {"In": 29.8, "Ta": 10.7, "Cl": 29.2}}, "ground_state": {"method": "r²SCAN+rVV10", "program": "our DFT code", "energy_above_hull_meV_per_atom": 33, "magnetic_order": "none"}, "notes_on_the_results": {"notes": ["The remaining notes are on the crystal's structure and ground state.", "The crystal's relaxation began in space group C2/m with 8 atoms in the primitive cell, and ended within 0.03 Å of the higher symmetry of space group R-3m.", "The crystal's strongest bonds, judged by their lengths, formed layers before its relaxation, and now form a three-dimensional network.", "Another structure of this formula, one built by analogy with a form of TlTaCl₆, in space group Cc, lies 24 meV per atom below the crystal."]}, "run_times": {"this_property": ["Our DFT code, r²SCAN+rVV10 single point with Bader charges (8 atoms, 192 k-points): 32 s on 4 vCPUs (Intel Xeon)."]}}